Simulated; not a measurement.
{"formula": "SrNiRuGa2", "space_group": "I-4m2", "property": "plasma frequency and Fermi velocity", "method": {"name": "r²SCAN", "program": "The DFT code and BoltzTraP2 26.3.1", "known_error": "In our tests on 28 metals, its plasma frequencies missed the measured ones by 13% in the median and were mostly too high, most of all in the magnets Fe and FeSn, at 1.7 and 2.6 times the measured."}, "notes": ["BoltzTraP2 interpolated the bands from 525 irreducible k-points. The sums over the Fermi surface are at 300 K, without spin–orbit coupling. The plasma frequency is Drude's, unscreened. All electrons are taken to have one mean free path λ, which isn't calculated. Correlations that make electrons heavier are left out."], "values": {"plasma_frequency_eV": 2.33, "rms_fermi_velocity_1e5_m_per_s": 3.66, "resistivity_times_mean_free_path_1e-16_ohm_m2": 35.7, "lowest_plasma_frequency_eV": 1.26, "highest_plasma_frequency_eV": 2.72, "resistivity_times_mean_free_path_along_best_axis_1e-16_ohm_m2": 27.5, "resistivity_times_mean_free_path_along_worst_axis_1e-16_ohm_m2": 88.1}, "structure": {"cell": {"a": 4.251, "c": 10.388}, "sites": [["Sr", "2a", 0, 0, 0], ["Ni", "2c", 0, 0.5, 0.25], ["Ru", "2d", 0, 0.5, 0.75], ["Ga", "4e", 0, 0, 0.3599]], "relaxed_in": "r²SCAN", "starting_structure": "a calculated one from the Alexandria database"}, "ground_state": {"method": "r²SCAN", "program": "dft", "energy_above_hull_meV_per_atom": 16, "magnetic_order": "none"}, "notes_on_the_results": {"notes": ["The plasma frequency is 2.72 eV in the ab plane and 1.26 along c, with a root mean square of 2.33. On their own k-mesh, these sums have 0.29 states per eV and atom at the Fermi level.", "The resistivity times λ is 27.5 × 10⁻¹⁶ Ω m² in the ab plane and 88.1 along c, with a harmonic mean of 35.7."]}, "run_times": {"this_property": ["r²SCAN single point with band energies, 4 runs (5 atoms, 512 k-points): from 16 s (bands at 89 k-points) to 36 s (bands at 320 k-points) on 4 vCPUs (AMD EPYC), summing to 1.9 min.", "r²SCAN single point with band energies (5 atoms, 512 k-points, bands at 525 k-points): 11 s on 16 vCPUs (AMD EPYC).", "BoltzTraP2, band interpolation and Boltzmann transport, 3 runs (5 atoms, 4 bands): from 4 s (210 irreducible k-points) to 6 s (525 irreducible k-points) on 4 vCPUs (AMD EPYC), summing to 15 s.", "Together these used 11 vCPU-minutes."]}}